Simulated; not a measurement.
{"formula": "CdZn2Te3", "space_group": "Cc", "property": "point defect", "of": {"defect": "In on Cd's site"}, "method": {"name": "HSE06 supercell at one k-point, with the atoms held where r²SCAN+rVV10 left them after a search in PBEsol, and corrected for its size", "program": "VASP 6.6.1, with our DFT code for the band gap and the permittivities, and pydefect 0.10.1 for the correction"}, "notes": ["Charges from +1 to −1 were calculated, in a supercell of 48 atoms whose images lie 11.6 Å apart. There, at one mean-value k-point, away from Γ, VASP relaxed twelve defect structures with PBEsol, and then, with r²SCAN+rVV10, the best at each charge that the defect held. A relaxation stops, often at its first step in the second functional, once it is predicted to gain under 4 meV more in the first or 8 meV in the second, and that gain is counted. One that runs out of steps may have up to 50 meV left. The size correction (after Kumagai and Oba) uses a static permittivity of 10.4 to 10.5 by axis.", "Only the nearest neighbours are listed, so longer bonds may be left out.", "The remaining notes are on the crystal's structure and ground state.", "The gap in r²SCAN+rVV10 is typically 20 to 30% too narrow, by our tests.", "With spin–orbit coupling a gap in r²SCAN+rVV10 is usually too narrow, so it needn't be nearer the real one than the gap without."], "values": {"host_band_gap_eV": 2.01, "stable_charges": [1, -1], "further_charges_may_be_stable": true, "transition_levels": [{"charges": "+1/-1", "above_valence_band_eV": 1.88, "below_conduction_band_eV": 0.13}]}, "structure": {"cell": {"a": 7.614, "b": 13.23, "c": 7.596, "beta": 109.18}, "sites": [["Cd", "4a", 0, 0.086, 0], ["Zn", "4a", 0.0006, 0.4169, 0.0019], ["Zn", "4a", 0.0008, 0.2542, 0.5026], ["Te", "4a", 0.1092, 0.4183, 0.3699], ["Te", "4a", 0.133, 0.2598, 0.8716], ["Te", "4a", 0.1357, 0.0927, 0.3904]], "relaxed_in": "r²SCAN+rVV10", "starting_structure": "a calculated one from the Alexandria database"}, "ground_state": {"method": "r²SCAN+rVV10", "program": "our DFT code", "energy_above_hull_meV_per_atom": 5, "magnetic_order": "none"}, "notes_on_the_results": {"notes": ["VASP then ran HSE06 on four of the defect's structures and on the perfect cell, with the atoms held. Those are the states that were stable in r²SCAN or might become so, and the hybrid hasn't tested any other charge. The valence-band top is the perfect cell's highest level, moved by r²SCAN's step from its k-point to the true top, and the gap of 2.0 eV is HSE06's by our DFT code. These values leave out spin–orbit coupling, which narrows the ground state's gap by 0.27 eV.", "As the Fermi level rises through the gap, the defect's charge goes from +1 to −1. (+1/−1) lies 1.88 eV above the valence-band top and 0.13 eV below the conduction-band bottom. It takes more than one electron at once, but there the charge 0 lies 0.08 eV higher, so near that a negative U isn't shown.", "Counting from the valence-band top, the study from r²SCAN+rVV10's energies, in the same gap, has (+1/0) at 1.76 eV; (0/−1) at 1.77 eV. That study's energy at a charge of 0 isn't plain r²SCAN's, whose self-interaction tends to spread a carrier. The trapped electron's energy is taken from its orbital, as calculated in the same structure without that carrier. Not all of that study's levels are settled.", "At a charge of +1, it has 4 Te at 2.80 Å, where Cd had 4 Te at 2.81 Å. At a charge of −1, it has 4 Te at 2.97 to 3.61 Å, 2 Zn at 3.16 Å and 1 Cd at 3.19 Å, where Cd had 4 Te at 2.81 Å (of which 1 Te is now 4.19 Å away), and lies 1.8 Å off the site."], "on_the_method": {"known_error": "Twenty donors' levels were 0.13 eV from measured ones on average, but the eight deeper than 0.1 eV were 0.3 off and the worst 1.2."}}, "run_times": {"this_property": ["Our DFT code, r²SCAN single point, 2 runs (12 atoms): 14 s (3×3×3 k-mesh) and 1.9 min (5×5×5 k-mesh) on 4 vCPUs.", "Our DFT code, r²SCAN single point with band energies (12 atoms, 3×3×3 k-mesh, bands at 72 k-points): 14 s on 16 vCPUs (AMD EPYC).", "Our DFT code, r²SCAN single point with band energies (12 atoms, 3×3×3 k-mesh, bands at 5 k-points): 17 s on 4 vCPUs (Intel Xeon Platinum 8488C).", "Our DFT code, HSE06 single point (12 atoms, 3×3×3 k-mesh): 80 s on 16 vCPUs (Intel Xeon).", "Our DFT code, r²SCAN single point with band energies (12 atoms, 4×4×4 k-mesh, bands at 4 k-points): 27 s on 4 vCPUs (Intel Xeon Platinum 8488C).", "Our DFT code, r²SCAN DFPT Γ-point phonons, permittivity and Born charges with their ground state (12 atoms, 36 k-points, 135-point k-mesh for the density and further k-points of its own for the field's response): 2.5 min on 16 vCPUs (AMD EPYC).", "pydefect, finite-size charge corrections, 17 runs: 2 s each on 4 vCPUs (AMD EPYC), summing to 34 s.", "Its runs, timed or not, include those on the perfect crystal, and the semilocal search for the defect's structures."]}}